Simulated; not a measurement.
{"formula": "PdAgAl2", "space_group": "Fm-3m", "property": "optical response and colour of a metal", "method": {"name": "r²SCAN", "program": "dft", "known_error": "In our tests on 21 metals, its reflectance near 633 nm missed the measured one by 4 percentage points in the median, but by 19 to 28 in copper, TiN and AuAl₂, and in an earlier test by 38 in VN."}, "notes": ["The spectrum is that of independent particles, without local fields or spin–orbit coupling. The free electrons' damping isn't calculated, but taken as 0.1 eV. The transitions between bands are smeared by 0.1 eV, and their lifetimes, which would smooth peaks and dips, are left out.", "A reflectance is a flat surface's at normal incidence, and the colour is that of its mirror reflection in daylight. They and ε are means over polarisations. The film is free-standing and has that mean ε, and the sunlight is AM1.5G. The sphere is far smaller than the wavelength, and a value for a range is a mean over photon energy.", "r²SCAN puts the filled d bands of Ag too high, so any transitions from them begin too low, in a true metal by some tenths of an eV.", "The lowest plasmon is taken as the first energy at which ε₁ rises through zero with an ε₂ under 2, or under 5 if that zero is sharp. The strongest peak of energy loss can lie far higher. Over 8 eV ε₁ often grazes zero, so the plasmon can be many eV wide, and another zero could have counted. Its energy hasn't been tested against measurement."], "structure": {"cell": {"a": 6.215}, "sites": [["Pd", "4a", 0, 0, 0], ["Ag", "4b", 0.5, 0.5, 0.5], ["Al", "8c", 0.25, 0.25, 0.25]], "relaxed_in": "r²SCAN", "starting_structure": "a calculated one from the Alexandria database"}, "values": {"unscreened_plasma_energy_of_free_electrons_eV": 7.7, "lowest_plasmon_eV": 16.38, "interband_onset_eV": null, "reflectance_percent": {"450 nm": 56, "550 nm": 57, "633 nm": 54, "650 nm": 53}, "permittivity_at_633_nm": {"ε1": 0.18, "ε2": 21}, "interband_ε2": {"0.5 eV": 2.9, "0.75 eV": 0.98, "1 eV": 0.58, "1.25 eV": 0.61, "1.5 eV": 4.2, "2 eV": 20, "3 eV": 13, "5 eV": 5.4}, "colour_CIELAB": {"L*": 80, "a*": -2, "b*": 0, "C*": 2}, "sunlight_absorbed_by_an_opaque_piece_percent": 34, "daylight_through_a_10_nm_film_percent": 23, "absorption_of_a_small_sphere_in_water_um2_per_um3": {"400 to 700 nm": 16, "700 to 1350 nm": 8.2}, "mean_interband_ε2_from_800_to_2500_nm": 1.4}, "ground_state": {"method": "r²SCAN", "program": "dft", "energy_above_hull_meV_per_atom": 79, "magnetic_order": "none"}, "notes_on_the_results": {"notes": ["The mean ε₁ first rises through zero at 1.55 eV, but with an ε₂ of 7.3 that is too damped to count as a plasmon. The lowest zero that is sharp, or has little loss, is the plasmon at 16.38 eV.", "Up to 8 eV, the mean ε₂ of the transitions between bands has local peaks of 20 at 2.0 eV and 6.3 at 6.0 eV. It is already over 1 at 0.3 eV, the lowest energy that is looked at, so no onset is given. But it falls under 1 higher up. Counting only energies below 5 eV, it stays there longest from 0.75 eV, and that stretch ends at 1.32 eV. A clear window, in which it stays under 1 just above the plasmon, is looked for only where the plasmon lies under 5 eV.", "Between 0.5 and 5 eV, a small sphere of it in water absorbs with its most prominent peak at 1.47 eV, where its cross-section for each volume is 30 μm² per μm³ and ε is −4.4 + 5.2i. By 5 eV that cross-section has risen further, to 78. The sphere's plasmon needs ε₁ near −3.5 and a small ε₂."]}, "run_times": {"this_property": ["r²SCAN single point with independent-particle optics (4 atoms, 1,024 k-points, 46 bands, k·p interpolation between the k-points): 28 s on 4 vCPUs (Intel Xeon)."]}}